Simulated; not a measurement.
{"formula": "LaMg2SnN", "space_group": "P4/mmm", "property": "orbital make-up of the electronic states", "method": {"name": "r²SCAN, with Löwdin's projections of the states", "program": "our DFT code", "known_error": "In our tests on 61 crystals, our DFT code and VASP agreed within 0.05 eV on a centre and 1 point on a share nine times in ten, but another choice of orbitals often changes a share by 10 to 60% of itself, and typically moves a centre by 0.1 eV, or by 0.3 for an early metal's d and 0.7 for a metal's p."}, "notes": ["Our DFT code projects the states on free atoms' orbitals, made orthogonal by Löwdin's method, and our own script averages over energy, so counts and shares are approximate.", "A shell's centre is the mean energy of the middle 80% of its filled states, over all its element's atoms, and its marks are the means around their 10% and 90% points. Its count includes its share of the bonds, so a formally empty shell has one too.", "What a shell has below the lowest energy that is counted, as in the 2s bands of N, O and F, is left out, so its count can be short.", "Energies are from the Fermi level, and states are counted down to −12 eV, or −17 for Sn 5s. A shell may have gaps between its marks, so its centre is a mean and needn't be a level. Weight in a distant band can pull a mark far out, and the centre too.", "Densities of states are of both spins, and are converged to about 5%, except beside narrow peaks and in dips. Those at the Fermi level are averaged over about 0.1 eV, so beside a steep edge they take in its tail.", "The rest of the states lies in shells that aren't named, such as most elements' outer s, or in no orbital, as between the atoms. Most metals' empty p shells aren't projected on, so their neighbours' counts and shares take in part of that weight.", "The d shell of La is wide enough to take in part of the neighbours' states, so its weight in the filled states and at the Fermi level can be too high.", "The f shell of La is empty in the free atom, so its count is mixed in from other states, and its weight in the filled states and at the Fermi level depends much on the projection.", "These states are calculated without spin–orbit coupling, which would split Sn 5p."], "structure": {"cell": {"a": 4.56, "c": 4.985}, "sites": [["La", "1a", 0, 0, 0], ["Mg", "2e", 0, 0.5, 0.5], ["Sn", "1c", 0.5, 0.5, 0], ["N", "1b", 0, 0, 0.5]], "relaxed_in": "r²SCAN", "starting_structure": "a calculated one from the Alexandria database"}, "values": {"filled_shells": {"La 5d": {"electrons_per_atom": 2.3, "centre_eV": -2.92, "lower_mark_eV": -6.5, "upper_mark_eV": -1.2}, "La 4f": {"electrons_per_atom": 0.2, "centre_eV": -2.16, "lower_mark_eV": -4.4, "upper_mark_eV": -1.0}, "Sn 5s": {"electrons_per_atom": 1.5, "centre_eV": -7.5, "lower_mark_eV": -8.1, "upper_mark_eV": -5.3}, "Sn 5p": {"electrons_per_atom": 3.5, "centre_eV": -2.04, "lower_mark_eV": -4.1, "upper_mark_eV": -1.2}, "N 2p": {"electrons_per_atom": 4.5, "centre_eV": -3.51, "lower_mark_eV": -5.0, "upper_mark_eV": -1.6}}, "states_at_the_fermi_level_per_eV_per_atom": 0.066, "mean_states_per_eV_per_atom_in_ranges_from_the_fermi_level": {"−1.5 to 0 eV": 0.32, "−0.3 to 0 eV": 0.043, "0 to 0.3 eV": 0.12, "0 to 1.5 eV": 0.4}, "shares_at_the_fermi_level_percent": {"Sn 5p": 35, "La 5d": 13, "La 4f": 9, "N 2p": 3, "Sn 5s": 1, "the rest": 38}, "states_at_the_fermi_level_per_eV_per_atom_of_its_element": {"La 5d": 0.044, "La 4f": 0.031, "Sn 5s": 0.004, "Sn 5p": 0.12, "N 2p": 0.01}}, "ground_state": {"method": "r²SCAN", "program": "our DFT code", "energy_above_hull_meV_per_atom": 96, "magnetic_order": "none"}, "notes_on_the_results": {"notes": ["Within 1.5 eV of the Fermi level the density of states, per eV and atom and averaged over about 0.1 eV, is highest (1.34) at −1.40 eV. It stays above half of that from −1.63 to −1.23 eV, which reaches beyond those 1.5 eV. Within 1.5 eV of the Fermi level it is lowest (0.038) at −0.30 eV."]}, "run_times": {"this_property": ["Our DFT code, r²SCAN single point with density of states (5 atoms, 448 k-points, 2,925-point k-mesh for the density of states): 23 s on 4 vCPUs (AMD EPYC)."]}}